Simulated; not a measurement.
{"formula": "Mn3Ga2O8", "space_group": "C2/m", "property": "altermagnetism and spin splitting", "method": {"name": "r²SCAN+U (U = 1.7 eV on Mn)", "program": "dft", "known_error": "Its classing of a given order agreed with a second analysis for all 137 antiferromagnets in our tests, so it is as sure as the calculated order and structure."}, "notes": ["These values belong to the calculated collinear order, which may well not be the real one, and another order would have others.", "The remaining notes are on the crystal's structure and ground state.", "In our tests on oxides, the gap in r²SCAN with a U missed measured ones by 0.5 eV on average, and was about as often too wide as too narrow.", "r²SCAN+U can choose the wrong magnetic order, or give one to a crystal that really has none."], "values": {"is_altermagnet": false, "largest_spin_moment_within_a_sphere_μB": 3.29}, "structure": {"cell": {"a": 9.516, "b": 5.592, "c": 5.311, "beta": 92.54}, "sites": [["Mn", "2a", 0, 0, 0], ["Mn", "4h", 0, 0.2524, 0.5], ["Ga", "4i", 0.2942, 0, 0.9292], ["O", "4i", 0.0907, 0, 0.325], ["O", "4i", 0.3928, 0, 0.6389], ["O", "8j", 0.1319, 0.2274, 0.882]], "relaxed_in": "r²SCAN+U (U = 1.7 eV on Mn)", "starting_structure": "a calculated one from the Alexandria database"}, "ground_state": {"method": "r²SCAN+U", "program": "dft", "energy_above_hull_meV_per_atom": 12, "magnetic_order": "antiferromagnetic"}, "notes_on_the_results": {"notes": ["In the calculated order, spins are opposed in all of the Mn2–Mn2 pairs at 2.77 Å and in none at 2.82 Å. An element's sites are numbered as they come in the structure. The real crystal's pattern can be another.", "It isn't an altermagnet, since a translation takes one spin's atoms to the other's, which makes the two spins' bands the same at every k-point. None of the orders that were searched is one."]}}